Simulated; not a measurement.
{"formula": "C2H10K4N2OPbSe4", "space_group": "P-1", "property": "orbital make-up of the electronic states", "method": {"name": "r²SCAN+rVV10, with Löwdin's projections of the states", "program": "our DFT code", "known_error": "In our tests on 61 crystals, our DFT code and VASP agreed within 0.05 eV on a centre and 1 point on a share nine times in ten, but another choice of orbitals often changes a share by 10 to 60% of itself, and typically moves a centre by 0.1 eV, or by 0.3 for an early metal's d and 0.7 for a metal's p."}, "notes": ["Our DFT code projects the states on free atoms' orbitals, made orthogonal by Löwdin's method, and our own script averages over energy, so counts and shares are approximate.", "A shell's centre is the mean energy of the middle 80% of its filled states, over all its element's atoms, and its marks are the means around their 10% and 90% points. Its count includes its share of the bonds, so a formally empty shell has one too.", "Energies are from the valence-band top, and states are counted down to −12 eV, or −17 for K 3p and Pb 6s. A shell may have gaps between its marks, so its centre is a mean and needn't be a level. Weight in a distant band can pull a mark far out, and the centre too.", "The shares of the highest filled and the lowest empty state are means over any states that are degenerate with them. Those within 0.3 eV can differ, since a flatter band nearby can outweigh that state.", "The rest of the states lies in shells that aren't named, such as most elements' outer s, or in no orbital, as between the atoms. Most metals' empty p shells aren't projected on, so their neighbours' counts and shares take in part of that weight.", "These states are calculated without spin–orbit coupling, which would split Pb 6p and Se 4p."], "caution": "Some of these results are doubtful; see the notes after them.", "values": {"filled_shells": {"K 3p": {"electrons_per_atom": 6.0, "centre_eV": -13.0, "lower_mark_eV": -13.2, "upper_mark_eV": -12.7}, "Pb 6s": {"electrons_per_atom": 1.4, "centre_eV": -8.04, "lower_mark_eV": -12.1, "upper_mark_eV": -6.8}, "Pb 6p": {"electrons_per_atom": 2.0, "centre_eV": -3.63, "lower_mark_eV": -11.1, "upper_mark_eV": -1.9}, "C 2p": {"electrons_per_atom": 2.9, "centre_eV": -5.85, "lower_mark_eV": -8.9, "upper_mark_eV": -3.3}, "O 2p": {"electrons_per_atom": 5.0, "centre_eV": -4.8, "lower_mark_eV": -8.3, "upper_mark_eV": -2.7}, "N 2p": {"electrons_per_atom": 4.1, "centre_eV": -5.03, "lower_mark_eV": -8.5, "upper_mark_eV": -1.3}, "H 1s": {"electrons_per_atom": 0.6, "centre_eV": -6.33, "lower_mark_eV": -9.9, "upper_mark_eV": -3.1}, "Se 4p": {"electrons_per_atom": 4.9, "centre_eV": -0.84, "lower_mark_eV": -2.4, "upper_mark_eV": -0.2}}, "shares_within_0.3_eV_of_the_valence_band_top_percent": {"Se 4p": 91, "N 2p": 4, "C 2p": 1, "H 1s": 1, "the rest": 3}, "shares_within_0.3_eV_of_the_conduction_band_bottom_percent": {"Se 4p": 64, "Pb 6s": 24, "H 1s": 1, "N 2p": 1, "the rest": 10}, "shares_of_the_highest_filled_state_percent": {"Se 4p": 85, "N 2p": 7, "C 2p": 2, "O 2p": 1, "H 1s": 1, "the rest": 3}, "shares_of_the_lowest_empty_state_percent": {"Se 4p": 59, "Pb 6s": 20, "C 2p": 1, "H 1s": 1, "N 2p": 1, "the rest": 18}}, "structure": {"cell": {"a": 7.989, "b": 8.163, "c": 12.644, "alpha": 92.79, "beta": 102.42, "gamma": 92.9}, "sites": [["K", "2i", 0.0147, 0.2527, 0.066], ["K", "2i", 0.2726, 0.5857, 0.5553], ["K", "2i", 0.2793, 0.3861, 0.8109], ["K", "2i", 0.3475, 0.1285, 0.3542], ["Pb", "2i", 0.2273, 0.6562, 0.2384], ["C", "2i", 0.0451, 0.9195, 0.501], ["C", "2i", 0.4143, 0.0277, 0.9707], ["O", "2i", 0.459, 0.6936, 0.7629], ["N", "2i", 0.1796, 0.9032, 0.598], ["N", "2i", 0.3943, 0.999, 0.8531], ["H", "2i", 0.051, 0.184, 0.5059], ["H", "2i", 0.099, 0.9053, 0.4285], ["H", "2i", 0.1248, 0.9054, 0.6637], ["H", "2i", 0.2644, 1.004, 0.6097], ["H", "2i", 0.2736, 0.0272, 0.8156], ["H", "2i", 0.3115, 0.9561, 0.996], ["H", "2i", 0.405, 0.1575, 0.9957], ["H", "2i", 0.4278, 0.7949, 0.7995], ["H", "2i", 0.4776, 0.0773, 0.8261], ["H", "2i", 0.4637, 0.3602, 0.1799], ["Se", "2i", 0.0382, 0.9061, 0.185], ["Se", "2i", 0.0577, 0.4241, 0.3154], ["Se", "2i", 0.3171, 0.5486, 0.0611], ["Se", "2i", 0.4907, 0.2463, 0.6169]], "relaxed_in": "r²SCAN+rVV10", "starting_structure": "a measured one from the Crystallography Open Database"}, "ground_state": {"method": "r²SCAN+rVV10", "program": "our DFT code", "energy_above_hull_meV_per_atom": 41, "magnetic_order": "none"}, "notes_on_the_results": {"notes": ["What a shell has below the lowest energy that is counted, as in the 2s bands of N, O and F, is left out, so its count can be short. That limit may run through a band here, so the marks and centres of Pb 6p may depend on it.", "The highest energy at which K 3p holds most of the states is −12.66 eV, and the next band begins 0.45 eV above that.", "The remaining notes are on the crystal's structure and ground state.", "Spin–orbit coupling narrows the gap in r²SCAN+rVV10 little, if at all. In our tests on such compounds of Pb, Bi or Po, that gap was typically 20 to 30% narrower than HSE06's, which may itself be too wide."]}, "run_times": {"this_property": ["Our DFT code, r²SCAN+rVV10 single point with density of states (48 atoms, 36 k-points, 245-point k-mesh for the density of states): 3.6 min on 16 vCPUs (AMD EPYC)."]}}